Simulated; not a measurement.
{"formula": "AgNpO2(SeO3)", "space_group": "P2_1/c", "property": "band gap", "method": {"name": "HSE06, without phonons or spin–orbit coupling", "program": "dft", "known_error": "We have no test on such magnets, and in our tests on four magnetic dioxides of actinides HSE06 missed the measured gap by 0.3 eV on average."}, "notes": ["HSE06's band edges were sought on its k-mesh, at points where the ground state's bands lie at or near their edges, and where its own levels pointed to a narrower gap. So a place that symmetry doesn't fix is usually taken from those bands, and is only rough.", "Spin–orbit coupling, which is left out, splits a partly filled f shell, and may change this gap markedly.", "Coordinates of k are in the reciprocal axes of the conventional cell.", "The remaining notes are on the crystal's structure and ground state.", "A real form can lie above another if it is made at high pressure or temperature. DFT can also misrank two forms, as r²SCAN puts rutile above anatase, and hcp Co above bcc.", "A partly filled 5f shell has several states in r²SCAN, and a calculation can end in one that is up to 0.1 eV per atom above the lowest, with another gap and another ranking of the magnetic orders.", "The ground state's moments on neptunium are the spins alone, without the orbital moments that spin–orbit coupling brings. The real moments on neptunium, and their order, may be quite different, or they may vanish.", "r²SCAN puts the filled 5f levels of neptunium too high and the empty ones too low, so the real gap may be much wider than r²SCAN's, as it was by 1.5 to 2 eV in our tests of three dioxides.", "r²SCAN can choose the wrong magnetic order, or give one to a crystal that really has none."], "caution": "The crystal's structure or ground state is in some doubt; see the notes after the results.", "structure": {"cell": {"a": 4.312, "b": 9.626, "c": 11.883, "beta": 105.08}, "sites": [["Ag", "4e", 0.1075, 0.1067, 0.4092], ["Np", "4e", 0.4933, 0.1592, 0.7417], ["Se", "4e", 0.172, 0.5844, 0.3898], ["O", "4e", 0.0177, 0.0424, 0.7896], ["O", "4e", 0.0357, 0.7312, 0.3124], ["O", "4e", 0.3851, 0.0653, 0.6005], ["O", "4e", 0.4007, 0.7524, 0.6171], ["O", "4e", 0.4613, 0.0862, 0.1389]], "relaxed_in": "r²SCAN", "starting_structure": "a measured one from the Crystallography Open Database"}, "values": {"band_gap_eV": 3.94, "gap_type": "indirect, but nearly direct", "valence_top_at": "zone-boundary point k = (0.5, 0, 0)", "conduction_bottom_at": "near k = (0.2, 0, −0.2)", "least_direct_gap_eV": 3.97, "least_direct_gap_at": "zone-boundary point k = (0.5, 0, −0.5)", "band_gap_with_spin_orbit_eV": null}, "ground_state": {"method": "r²SCAN", "program": "dft", "energy_above_hull_meV_per_atom": 15, "band_gap_eV": 1.64, "band_gap_with_spin_orbit_eV": 1.62, "magnetic_order": "antiferromagnetic", "kind_of_order_is_decided_in_this_method": false}, "notes_on_the_results": {"notes": ["HSE06 with spin–orbit coupling isn't set up here for magnets. The change that the coupling makes in r²SCAN would leave a gap of 3.92 eV, but what it does to this partly filled shell there needn't hold in HSE06.", "The remaining notes are on the crystal's structure and ground state.", "The crystal lies 15 meV per atom above another structure of this formula, a measured one (COD 4313777) in space group P-1.", "The magnetic order is undecided, since the lowest states are too close to rank with confidence."]}, "run_times": {"this_property": ["HSE06 single point with band energies, 2 runs (32 atoms, 20 k-points, bands at 6 k-points, spin-polarised): 14 to 19 min each on 32 vCPUs.", "PBEsol+U single point, 2 runs (32 atoms, 6 k-points, spin-polarised): 71 s to 2.5 min each on 4 vCPUs (Intel Xeon).", "PBEsol+U single point (32 atoms, 6 k-points, spin-polarised): 2.8 min on 16 vCPUs (Intel Xeon).", "PBEsol+U search for the lowest filling of the orbitals (32 atoms, 6 k-points, spin-polarised, light settings): 19 min on 4 vCPUs (Intel Xeon).", "Together these used 20 vCPU-hours."]}}